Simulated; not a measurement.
{"formula": "Cd(HSO4)2", "space_group": "P2_1/c", "property": "band gap", "method": {"name": "HSE06, without phonons or spin–orbit coupling, but for the values that name the coupling", "program": "dft"}, "structure": {"cell": {"a": 5.3, "b": 12.783, "c": 8.598, "beta": 93.39}, "sites": [["Cd", "4e", 0.2066, 0.046, 0.2543], ["H", "4e", 0.0626, 0.2228, 0.8046], ["H", "4e", 0.4443, 0.7274, 0.4342], ["S", "4e", 0.2668, 0.6484, 0.0531], ["S", "4e", 0.2974, 0.0917, 0.8744], ["O", "4e", 0.0296, 0.6717, 0.1285], ["O", "4e", 0.1732, -0.0105, 0.8675], ["O", "4e", 0.1472, 0.1616, 0.7545], ["O", "4e", 0.2484, 0.5462, 0.9805], ["O", "4e", 0.2817, 0.7341, 0.9259], ["O", "4e", 0.2882, 0.1417, 0.0286], ["O", "4e", 0.4443, 0.5866, 0.6742], ["O", "4e", 0.49, 0.6606, 0.1589]], "relaxed_in": "r²SCAN+rVV10", "starting_structure": "a calculated one from the Materials Project"}, "values": {"band_gap_eV": 6.47, "gap_type": "direct", "valence_top_at": "Γ", "conduction_bottom_at": "Γ", "least_direct_gap_eV": 6.47, "band_gap_with_spin_orbit_eV": 6.47}, "ground_state": {"method": "r²SCAN+rVV10", "program": "dft", "energy_above_hull_meV_per_atom": 0, "band_gap_eV": 5.14, "magnetic_order": "none"}, "notes_on_the_results": {"notes": ["Spin–orbit coupling doesn't change the gap in r²SCAN on this structure, and so is taken not to change HSE06's."], "on_the_method": {"known_error": "In our tests on 19 crystals other than halides to which it gave over 6 eV, HSE06 missed the measured gap, mostly an edge of absorption, by 0.65 eV on average, and was usually too narrow."}}, "run_times": {"this_property": ["HSE06 single point with band energies (52 atoms, 12 k-points, bands at 6 k-points): 40 s on 16 vCPUs (AMD EPYC).", "r²SCAN single point, 2 runs (52 atoms): 9 s (24 k-points) and 22 s (72 k-points) on 16 vCPUs (AMD EPYC).", "r²SCAN single point with band energies, 2 runs (52 atoms, 24 k-points): 15 s (bands at 15 k-points) and 33 s (bands at 71 k-points) on 16 vCPUs (AMD EPYC).", "r²SCAN+SOC single point with band energies (52 atoms, 24 k-points, with a search for the band edges over many further k-points): 38 s on 16 vCPUs (AMD EPYC).", "Together these used 42 vCPU-minutes.", "Of these, the runs added for a study of the band edges with spin–orbit coupling (methods run: r²SCAN, r²SCAN+SOC) used 31 vCPU-minutes.", "A calculation may also rest on runs that weren't added for it."]}}